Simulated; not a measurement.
{"formula": "Cs2HgSeBr6", "space_group": "I4/mmm", "property": "refractive index and optical absorption", "method": {"name": "r²SCAN+rVV10 by independent particles, moved to HSE06's gap, without excitons, local fields, phonons or spin–orbit coupling", "program": "dft", "known_error": "In our tests on 54 crystals with direct gaps over 1.2 eV, it missed the refractive index measured below the gap by 3% on average, while Abbe numbers were about a quarter too high, and absorption near the edge was often only half the measured."}, "notes": ["Local fields, which are strong in a molecule or a molecular ion, would lower the index most along its bonds, and can halve the birefringence. If p, d or f levels of Hg form a band edge, spin–orbit coupling mixes them, which can shrink the spread between polarisations.", "The onsets share the error of HSE06's gap. In our tests on 150 semiconductors to which it gave 1 to 4 eV, HSE06 missed the measured gap by 0.3 eV on average, and was up to about 1 eV too narrow in ionic ones.", "Coordinates of k are in the reciprocal axes of the conventional cell.", "The remaining notes are on the crystal's structure and ground state.", "The gap of a halide in r²SCAN+rVV10 is typically 25 to 35% too narrow, by our tests."], "structure": {"cell": {"a": 7.908, "c": 11.422}, "sites": [["Cs", "4d", 0, 0.5, 0.25], ["Hg", "2a", 0, 0, 0], ["Se", "2b", 0, 0, 0.5], ["Br", "4e", 0, 0, 0.2186], ["Br", "8h", 0.269, 0.269, 0]], "relaxed_in": "r²SCAN+rVV10", "starting_structure": "a calculated one from the Alexandria database"}, "values": {"refractive_index_at_long_wavelengths": 2.4, "electronic_permittivity": 5.76, "refractive_index_at_589_nm": 3.14, "refractive_index_at_589_nm_by_polarisation": {"across c": 2.82, "along c": 3.78}, "birefringence_at_long_wavelengths": 0.082, "birefringence_at_589_nm": 0.964, "abbe_number": null, "onset_of_direct_absorption_at_1_per_μm_eV": 1.94, "onset_above_band_gap_eV": 0.08, "onset_of_direct_absorption_at_10_per_μm_eV": 2.02, "direct_absorption_at_589_nm_per_μm": 14, "efficiency_of_an_ideal_solar_cell_0.5_μm_thick_by_direct_absorption_percent": 23.0}, "ground_state": {"method": "r²SCAN+rVV10", "program": "dft", "energy_above_hull_meV_per_atom": 41, "magnetic_order": "none"}, "notes_on_the_results": {"notes": ["Every transition is moved up by 0.66 eV, which makes the least direct gap 1.94 eV, as in HSE06. The band gap in HSE06 is 1.86 eV, and without phonons nothing is absorbed between the two.", "The transition across r²SCAN+rVV10's least direct gap, at a point near k = (0.57, 0, 0), is allowed: its Kane energy 2|p|²/m is 2.45 eV, as a mean over polarisations (0.00 across c and 7.4 along c).", "Some polarisation reaches 1 per μm at 1.94 eV, and at 2.27 eV all of them do, a spread of 0.33 eV. By axis, it is first reached at 2.27 eV across c and 1.94 eV along c.", "Up to 9 eV, the mean ε₂, smoothed by 0.1 eV, has peaks of 5.3 at 2.5 eV, 9.7 at 3.8 eV and 4.0 at 8.2 eV.", "Light of 589 nm lies above the direct gap, so the index there is the real part of a complex one, which we haven't tested and which can change fast with the wavelength. The mean index doesn't rise from 656 nm to 486, where it is 3.07 and 2.54, so it has no Abbe number.", "The mean indices, the absorption, its onsets and the efficiency are from n and k averaged over the three principal polarisations, whose permittivities are the eigenvalues of the complex tensor. The electronic permittivity is the mean of those eigenvalues in the static limit, and so needn't be the mean index squared. At 589 nm the three polarisations have indices of 2.82, 2.82 and 3.78, and coefficients 4πk/λ of 0.16, 0.16 and 41 per μm. Where the polarisations differ much, a real film or powder can be far from their mean, depending on its grains' size and orientation.", "Sunlight (AM1.5G) offers 18.0 mA/cm² above the band gap of 1.86 eV, of which a film 500 nm thick on a mirror, with no reflection at its front, absorbs 16.0 by direct transitions. With only the radiative loss of a perfect absorber with that gap, a film's efficiency would be 23.0%."]}, "run_times": {"this_property": ["HSE06 single point with band energies (10 atoms, 75 k-points, bands at 5 k-points): 39 s on 16 vCPUs (Intel Xeon).", "r²SCAN+rVV10 single point with independent-particle optics (10 atoms, 75 k-points, 109 bands, k·p interpolation between the k-points): 53 s on 4 vCPUs (Intel Xeon).", "r²SCAN+rVV10 single point with independent-particle optics (10 atoms, 75 k-points, 1 k-point for the optics, 18 empty bands): 33 s on 4 vCPUs (Intel Xeon).", "Together these used 16 vCPU-minutes."]}}